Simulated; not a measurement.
{"formula": "Sc2PtSi2", "space_group": "C2/m", "property": "relaxed structure and formation energy", "method": {"name": "r²SCAN", "program": "dft", "known_error": "On alloys and other crystals with few anions or none in our tests, it missed measured formation enthalpies by 0.05 eV per atom and volumes by 1.5% on average. Its competing phases and elements may have used any of our builds. Put on one zero, their energies agreed within 0.13 meV per atom in nine of ten, but about one magnetic run in fifty ended in another state."}, "notes": ["A learned potential took the relaxation's first steps, and DFT finished it. No distortion of lower symmetry was looked for, except any that an order of spins or orbitals brings, so the crystal may be unstable against one.", "The values with spin–orbit coupling rest on a further run, with no atom moved and the spins started along c. All the others leave it out.", "The hull is built from a list of measured and predicted phases of these elements, in the same method. Most of those were relaxed by a learned potential and then loosely by DFT, which in a few left the potential's cell as it was.", "In our tests the cohesive energies of 22 transition metals missed by 0.4 eV per atom on average, and a compound carries its elements' errors in proportion.", "The states at the Fermi level are averaged over about 0.1 eV.", "A label such as Sc1 counts that element's sites, in the structure's order.", "The formation energy is relative to hcp Sc (ferromagnetic in r²SCAN, unlike the real metal; the moments lower that metal by about 40 meV per Sc atom), fcc Pt and diamond Si."], "caution": "Some of these results are doubtful; see the notes after them.", "structure": {"cell": {"a": 9.89, "b": 4.103, "c": 9.599, "beta": 117.15}, "sites": [["Sc", "4i", 0.0018, 0, 0.3216], ["Sc", "4i", 0.1846, 0, 0.104], ["Pt", "4i", 0.2755, 0, 0.6556], ["Si", "4i", 0.3636, 0, 0.4403], ["Si", "4i", 0.4764, 0, 0.1132]], "relaxed_in": "r²SCAN", "before_relaxation": {"source": "a calculated one, made by putting other elements into a structure from the Materials Project or the Crystallography Open Database and relaxing it with the learned potential PET-OMat", "space_group": "C2/m", "cell": {"a": 9.956, "b": 4.108, "c": 9.594, "beta": 117.08}, "sites": [["Sc", "4i", 0.0024, 0, 0.322], ["Sc", "4i", 0.1832, 0, 0.1039], ["Pt", "4i", 0.2763, 0, 0.657], ["Si", "4i", 0.3644, 0, 0.4408], ["Si", "4i", 0.4738, 0, 0.1127]]}}, "values": {"formation_energy_eV_per_atom": -1.088, "energy_above_hull_meV_per_atom": 33, "cohesive_energy_eV_per_atom": 5.7, "band_gap_eV": 0.0, "states_at_fermi_level_per_eV_per_atom": 0.5, "unenhanced_sommerfeld_coefficient_mJ_per_K2_per_mol_of_atoms": 1.17, "density_g_per_cm3": 6.54, "volume_Å3_per_atom": 17.33, "magnetic_order": "ferromagnetic", "kind_of_order_is_decided_in_this_method": true, "net_moment_μB_per_formula_unit": 0.52, "formation_energy_with_spin_orbit_eV_per_atom": -1.084, "band_gap_with_spin_orbit_eV": 0.0, "states_at_fermi_level_with_spin_orbit_per_eV_per_atom": 0.51, "dimensions_of_bonding": 3, "is_polar": false, "nearest_neighbours_Å": {"Si–Si": 2.4, "Pt–Si": 2.41, "Sc–Si": 2.8}, "neighbours": {"Sc1": "7 Si at 2.80 to 3.22 Å, 4 Pt (1 at 2.85, 2 at 2.94 and 1 at 3.11 Å) and 5 Sc at 3.33 to 3.64 Å", "Sc2": "6 Si at 2.84 to 2.94 Å, 2 Pt at 2.98 Å and 7 Sc at 3.27 to 3.64 Å", "Pt": "4 Si (2 at 2.41, 1 at 2.45 and 1 at 2.58 Å) and 6 Sc at 2.85 to 3.11 Å", "Si1": "1 Si at 2.40 Å, 3 Pt (2 at 2.41 and 1 at 2.58 Å) and 6 Sc at 2.89 to 3.22 Å", "Si2": "1 Si at 2.42 Å, 1 Pt at 2.45 Å (Si–Si–Pt 107°) and 7 Sc at 2.80 to 2.94 Å"}, "shortest_distances_of_other_pairs_Å": {"Pt–Pt": 3.47}, "lowest_mixture_of_other_formulas": [{"formula": "Sc3PtSi3", "space_group": "Pnma", "share_of_atoms": 0.7, "formation_energy_eV_per_atom": -1.056, "structure_is_from": "the Materials Project"}, {"formula": "ScPtSi", "space_group": "Pnma", "share_of_atoms": 0.3, "formation_energy_eV_per_atom": -1.272, "structure_is_from": "the Materials Project"}], "energy_above_that_mixture_meV_per_atom": 33}, "notes_on_the_results": {"notes": ["Another structure of this formula, one from OQMD in space group P4/mbm, lies 31 meV per atom below the crystal. That structure has a formation energy of −1.120 eV per atom and 16.7 Å³ per atom, and is listed with 10 atoms in its primitive cell. On its own mesh of k-points, that structure's gap is zero in r²SCAN.", "DFT often gives a metal weak moments that the real one lacks, so this one's may not be real."]}, "run_times": {"relaxation_and_ground_state": ["The learned potential PET-MAD, first guess at the structure, which DFT may not use (10 atoms): 12 s on 4 vCPUs (AMD EPYC).", "r²SCAN single point, 19 runs (spin-polarised): from 9 s (10 atoms, 320 k-points, light settings) to 1.9 min (20 atoms, 160 k-points, light settings) on 16 vCPUs, summing to 12 min.", "r²SCAN single point (10 atoms, 288 k-points, light settings): 19 s on 4 vCPUs (Intel Xeon).", "r²SCAN relaxation (10 atoms, 240 k-points, spin-polarised, 6 steps): 4 s on one H100 GPU.", "r²SCAN single point with band energies (10 atoms, 784 k-points, bands at 346 k-points, spin-polarised): 42 s on 16 vCPUs (Intel Xeon).", "r²SCAN single point with density of states (10 atoms, 135 k-points, 1,080-point k-mesh for the density of states, spin-polarised): 4 s on one H100 GPU.", "r²SCAN+SOC single point with density of states (10 atoms, 135 k-points, 1,080-point k-mesh for the density of states): 5 s on one H100 GPU.", "Together these used 3.5 vCPU-hours and 14 s of an H100."]}}